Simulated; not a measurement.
{"material": "amorphous Ga₀.₈Si₀.₂O₁.₁₆N₀.₂₉ on monolayer MoTe₂", "family": "amorphous insulators on monolayer channels", "design": {"channel": "MoTe2", "host": "Ga", "guest": "Si", "share": 0.2, "nitrogen": 0.2}, "what": "one periodic stack of amorphous Ga₀.₈Si₀.₂O₁.₁₆N₀.₂₉ and monolayer MoTe₂, with two interfaces", "formula": "Ga56Mo12H8N22O83Si14Te24", "method": "A stack is periodic, with one perfect trigonal prismatic sheet of 12 formula units between the two faces of a film of the insulator. The film was melted and quenched alone by the learned potential PET-MAD, with every mass set to 25 u, and four hydrogens on each face, which extra anions balance (two H₂O in an oxide). Restraints kept it within 21 Å, the anions apart, and each hydrogen on an anion near its face. That potential, with D3's dispersion, laid the sheet on the film and set the stack's height. Then r²SCAN+rVV10 relaxed its atoms for up to about eight steps at Γ, and r²SCAN at one other k-point lined up the sheet and the film's middle by the potentials at their atoms. The insulator's edges are medians over 6 cells of the glass alone, which PET-MAD quenched and r²SCAN relaxed. They are from PBE0 with 1/ε∞ of exact exchange, in one snapshot of PET-MAD's zero-point and 300 K vibrations. The sheet is cut from the 2H crystal, as r²SCAN+rVV10 relaxes that. Its edges are the free sheet's in HSE06, each moved as spin–orbit coupling moves r²SCAN's. The code is our DFT code, but for the crystal, the spin–orbit shifts and the glass's ε∞, which are VASP's.", "check_against_measurements": {"summary": "This method failed its check, against 20 barriers for holes by photoemission on MoS₂ and WS₂ of one or more layers. A change of insulator was 1.31 eV off (root mean square), where 0.5 was allowed and predicting no change gives 1.28. The values were 1.0 eV off, and the worst, one each of TiO₂ and ZnO, 2.5 eV. Three changes of channel on silica were 0.95 eV off, against 0.57. Six conduction edges by internal photoemission were from 0.4 eV too low to 1.4 eV too high. These figures are from before hydrogen was tethered to the anions in the melt. The channel's gap, which the barrier for electrons subtracts, is unchecked, as are the density, the permittivity and the bonds.", "properties": {}}, "caveats": ["The barriers rest on the dipoles of the film's faces, which the potential and the assumed amount of hydrogen set, and the standard errors leave that out. The potential feels no long-range field, and nothing keeps a film unpolarised. So a stack's barriers are for the film's middle, between faces whose own can differ by 2 eV. An insulator that is grown on a sheet may meet it quite differently, and its screening of the sheet's gap isn't included.", "A stack has a gap if r²SCAN gives it over 0.3 eV at its one k-point. The others are averaged in, and the mean is unsound if they are the majority.", "By our own rule, a cell is partly crystallised if its cations' strongest Bragg peak is over half a perfect crystal's. Glassy ones have 0.15 to 0.4 of it, and some lie between.", "The hybrid's gaps of these glasses can miss those of real films by about 2 eV either way. Silica's is 9.9 eV against a measured 8.9 (Afanas'ev and Stesmans, 2000).", "The quick quench leaves defects in some films, such as molecules of water, or silicon with under four anions."], "this_stack": {"electron_barrier_ev": 0.038, "hole_barrier_ev": 2.939, "r2scan_gap_at_one_k_point_ev": 0.196}, "mean_of_all_stacks": {"electron_barrier_ev": -0.237, "hole_barrier_ev": 3.215, "percent_with_a_gap": 93.75}, "partly_crystallised": false, "strongest_bragg_peak_of_the_cations": 0.14, "closest_pair_across_without_hydrogen": {"atoms": "Te–O", "angstrom": 2.93}, "hydrogens_on_no_anion": 0, "oxygens_with_two_or_more_hydrogens": 0, "silicons_with_under_four_anions": 0, "quench_ps": 14.7, "structure_from_learned_potential": {"lattice_angstrom": [[12.271, 0.0, 0.0], [-6.135, 10.627, 0.0], [0.0, 0.0, 27.745]], "sites_fractional": [["Mo", 0.1536, 0.647, 0.0609], ["Te", 0.8211, 0.3144, 0.994], ["Te", 0.8204, 0.3153, 0.1215], ["Mo", 0.3223, 0.9802, 0.0621], ["Te", 0.989, 0.6493, 0.9956], ["Te", 0.9852, 0.6441, 0.1256], ["Mo", 0.1546, 0.1467, 0.0604], ["Te", 0.8231, 0.8146, 0.9957], ["Te", 0.8191, 0.8148, 0.1251], ["Mo", 0.3211, 0.4823, 0.0599], ["Te", 0.9884, 0.1466, 0.995], ["Te", 0.9877, 0.1476, 0.1242], ["Mo", 0.4888, 0.8153, 0.06], ["Te", 0.1547, 0.4821, 0.995], ["Te", 0.1534, 0.4792, 0.1247], ["Mo", 0.4882, 0.3145, 0.0599], ["Te", 0.1546, 0.9756, 0.9983], ["Te", 0.1545, 0.9811, 0.1262], ["Mo", 0.6538, 0.6483, 0.0596], ["Te", 0.3212, 0.3149, 0.9956], ["Te", 0.321, 0.315, 0.1243], ["Mo", 0.8207, 0.9815, 0.0597], ["Te", 0.4873, 0.6483, 0.9947], ["Te", 0.4879, 0.6485, 0.1245], ["Mo", 0.6535, 0.1463, 0.0585], ["Te", 0.3197, 0.8142, 0.9965], ["Te", 0.3219, 0.8128, 0.126], ["Mo", 0.8203, 0.4824, 0.0586], ["Te", 0.4848, 0.1454, 0.9953], ["Te", 0.4911, 0.1493, 0.1251], ["Mo", 0.9869, 0.8125, 0.0619], ["Te", 0.6529, 0.4812, 0.9944], ["Te", 0.6549, 0.4825, 0.1242], ["Mo", 0.9885, 0.3142, 0.059], ["Te", 0.6546, 0.9801, 0.9937], ["Te", 0.6552, 0.9828, 0.1245], ["Ga", 0.3109, 0.8423, 0.475], ["O", 0.7116, 0.9956, 0.3292], ["O", 0.0589, 0.4984, 0.7827], ["O", 0.556, 0.5089, 0.2772], ["O", 0.1507, 0.1714, 0.3115], ["Ga", 0.8241, 0.0026, 0.6642], ["O", 0.5024, 0.6542, 0.4336], ["Ga", 0.9315, 0.3738, 0.5206], ["O", 0.1258, 0.6153, 0.8638], ["N", 0.5045, 0.6726, 0.5385], ["O", 0.8432, 0.1335, 0.6286], ["O", 0.047, 0.5002, 0.557], ["N", 0.9748, 0.7068, 0.5368], ["O", 0.8883, 0.4488, 0.3753], ["O", 0.0596, 0.7122, 0.2466], ["Ga", 0.9817, 0.4432, 0.7175], ["O", 0.3305, 0.9812, 0.503], ["Ga", 0.0991, 0.3155, 0.4634], ["Ga", 0.6187, 0.5785, 0.4406], ["O", 0.7691, 0.6093, 0.6658], ["O", 0.7328, 0.6877, 0.4838], ["O", 0.6427, 0.7359, 0.3403], ["Ga", 0.4407, 0.947, 0.6419], ["O", 0.6263, 0.414, 0.7211], ["O", 0.4604, 0.4087, 0.7938], ["O", 0.334, 0.1275, 0.3142], ["Ga", 0.3598, 0.252, 0.6006], ["Si", 0.9227, 0.378, 0.3302], ["O", 0.2332, 0.4106, 0.7783], ["O", 0.7767, 0.0283, 0.724], ["N", 0.2284, 0.2631, 0.8403], ["Ga", 0.6292, 0.2343, 0.6324], ["O", 0.0065, 0.3223, 0.3495], ["O", 0.8968, 0.8806, 0.5252], ["O", 0.7567, 0.3874, 0.6474], ["Ga", 0.9411, 0.8783, 0.6978], ["O", 0.551, 0.6092, 0.6497], ["Ga", 0.5721, 0.1268, 0.7436], ["Ga", 0.5808, 0.8287, 0.3179], ["N", 0.3445, 0.7039, 0.7847], ["N", 0.02, 0.881, 0.6317], ["Ga", 0.0973, 0.8361, 0.4], ["O", 0.5937, 0.3073, 0.3127], ["N", 0.5897, 0.1115, 0.259], ["Ga", 0.0855, 0.0577, 0.6308], ["O", 0.2586, 0.1654, 0.4397], ["O", 0.7341, 0.953, 0.5327], ["O", 0.6736, 0.1952, 0.574], ["O", 0.0922, 0.3342, 0.6118], ["Ga", 0.6431, 0.1018, 0.3258], ["Ga", 0.4119, 0.3366, 0.2946], ["N", 0.8808, 0.5124, 0.7242], ["O", 0.9557, 0.1435, 0.7887], ["Ga", 0.5907, 0.5735, 0.3385], ["O", 0.4782, 0.2358, 0.6351], ["Ga", 0.3528, 0.1173, 0.6787], ["O", 0.9215, 0.2265, 0.5425], ["Ga", 0.2246, 0.5493, 0.7598], ["Ga", 0.7353, 0.2576, 0.8314], ["O", 0.0591, 0.8437, 0.7233], ["O", 0.2669, 0.8395, 0.3069], ["O", 0.1819, 0.3183, 0.4066], ["N", 0.7658, 0.8244, 0.6785], ["N", 0.416, 0.8605, 0.8704], ["O", 0.5686, 0.3102, 0.5296], ["Si", 0.9675, 0.209, 0.5959], ["N", 0.4095, 0.1462, 0.7416], ["Ga", 0.7544, 0.2552, 0.2428], ["O", 0.39, 0.5322, 0.8495], ["Ga", 0.7886, 0.0297, 0.3899], ["Ga", 0.1777, 0.4657, 0.5694], ["O", 0.1533, 0.5325, 0.6994], ["O", 0.7181, 0.1435, 0.8755], ["O", 0.0358, 0.7376, 0.3412], ["Ga", 0.2651, 0.7564, 0.837], ["O", 0.2107, 0.8547, 0.8024], ["O", 0.9514, 0.2834, 0.7173], ["Si", 0.7517, 0.4771, 0.6891], ["Ga", 0.0557, 0.8501, 0.7922], ["O", 0.9903, 0.0511, 0.6839], ["Ga", 0.6918, 0.7763, 0.531], ["O", 0.3569, 0.7929, 0.6896], ["O", 0.6752, 0.8972, 0.4261], ["O", 0.9238, 0.7034, 0.8143], ["O", 0.0839, 0.9318, 0.4612], ["O", 0.8147, 0.964, 0.8481], ["O", 0.2445, 0.1762, 0.6486], ["O", 0.1238, 0.9369, 0.2816], ["O", 0.4174, 0.4107, 0.5753], ["Si", 0.3414, 0.4055, 0.8176], ["N", 0.866, 0.4401, 0.8392], ["Ga", 0.0729, 0.2248, 0.3536], ["Ga", 0.0965, 0.6741, 0.5577], ["Ga", 0.5117, 0.3123, 0.7655], ["Ga", 0.9101, 0.039, 0.523], ["Si", 0.193, 0.1112, 0.8516], ["O", 0.8649, 0.8899, 0.7657], ["Si", 0.9238, 0.9932, 0.8094], ["Ga", 0.0963, 0.2832, 0.8197], ["N", 0.6024, 0.1052, 0.4916], ["Ga", 0.445, 0.3416, 0.5165], ["O", 0.7872, 0.2622, 0.3111], ["O", 0.7748, 0.4157, 0.228], ["Ga", 0.5893, 0.3606, 0.3749], ["O", 0.9421, 0.7076, 0.4225], ["Ga", 0.4528, 0.5696, 0.5973], ["N", 0.5234, 0.8401, 0.8623], ["Ga", 0.6788, 0.9845, 0.8633], ["Ga", 0.8638, 0.603, 0.3657], ["O", 0.5959, 0.2406, 0.7993], ["O", 0.0099, 0.1025, 0.5815], ["Ga", 0.9238, 0.5585, 0.2586], ["Ga", 0.4056, 0.5551, 0.4889], ["O", 0.7858, 0.3551, 0.4968], ["O", 0.8592, 0.208, 0.2173], ["Si", 0.029, 0.4806, 0.8413], ["O", 0.7636, 0.1641, 0.4059], ["N", 0.4544, 0.4382, 0.4642], ["O", 0.5049, 0.8381, 0.264], ["Si", 0.86, 0.1634, 0.7486], ["O", 0.4507, 0.8269, 0.4644], ["Si", 0.648, 0.2418, 0.5206], ["O", 0.7506, 0.1827, 0.7732], ["Si", 0.1816, 0.0561, 0.3182], ["Ga", 0.34, 0.3293, 0.4142], ["O", 0.4595, 0.7962, 0.3702], ["Ga", 0.3403, 0.0206, 0.7914], ["Si", 0.428, 0.8228, 0.7428], ["N", 0.5047, 0.9044, 0.5893], ["Ga", 0.2418, 0.6509, 0.6531], ["Si", 0.701, 0.6854, 0.6458], ["O", 0.1423, 0.0869, 0.9074], ["O", 0.2464, 0.8333, 0.4123], ["Ga", 0.4701, 0.1583, 0.2758], ["O", 0.0318, 0.3567, 0.8576], ["Si", 0.526, 0.7978, 0.423], ["N", 0.4668, 0.2865, 0.2383], ["Ga", 0.6999, 0.831, 0.7416], ["O", 0.9843, 0.37, 0.4578], ["Ga", 0.249, 0.0606, 0.491], ["Ga", 0.4023, 0.7496, 0.5602], ["Ga", 0.8862, 0.5607, 0.7865], ["N", 0.0634, 0.9999, 0.8191], ["O", 0.3143, 0.0953, 0.8431], ["O", 0.6427, 0.2879, 0.4196], ["O", 0.582, 0.0989, 0.6763], ["O", 0.1266, 0.9915, 0.3714], ["N", 0.3026, 0.9672, 0.6492], ["Ga", 0.9194, 0.7588, 0.4831], ["Ga", 0.0784, 0.0625, 0.4267], ["O", 0.8081, 0.566, 0.2995], ["O", 0.2524, 0.725, 0.5259], ["N", 0.5042, 0.0504, 0.3674], ["Ga", 0.3676, 0.8876, 0.361], ["O", 0.7475, 0.7245, 0.5892], ["Ga", 0.1406, 0.8425, 0.6577], ["Ga", 0.5845, 0.1088, 0.4261], ["N", 0.311, 0.5995, 0.6034], ["O", 0.4561, 0.9597, 0.766], ["Ga", 0.8211, 0.3301, 0.4275], ["O", 0.2273, 0.44, 0.5059], ["O", 0.5569, 0.8303, 0.731], ["O", 0.028, 0.1401, 0.477], ["N", 0.4411, 0.3872, 0.3597], ["O", 0.3018, 0.1888, 0.538], ["O", 0.1324, 0.6999, 0.6263], ["O", 0.9576, 0.0745, 0.3857], ["Ga", 0.6549, 0.4358, 0.264], ["O", 0.6177, 0.7073, 0.7913], ["Ga", 0.6168, 0.0137, 0.5432], ["Si", 0.1237, 0.8037, 0.2924], ["O", 0.9901, 0.47, 0.2858], ["N", 0.6887, 0.5418, 0.386], ["Ga", 0.9274, 0.7926, 0.5783], ["Ga", 0.477, 0.6937, 0.8272], ["H", 0.4213, 0.2747, 0.2064], ["H", 0.5598, 0.0279, 0.2417], ["H", 0.4144, 0.7934, 0.267], ["H", 0.9446, 0.2771, 0.2189], ["H", 0.8424, 0.4726, 0.8691], ["H", 0.1855, 0.1624, 0.9266], ["H", 0.6715, 0.684, 0.8089], ["H", 0.4037, 0.8593, 0.9067]]}, "structure_after_r2scan": {"lattice_angstrom": [[12.271, 0.0, 0.0], [-6.135, 10.627, 0.0], [0.0, 0.0, 27.745]], "sites_fractional": [["Mo", 0.0955, 0.5944, 0.0621], ["Te", 0.7784, 0.2786, 0.0015], ["Te", 0.7745, 0.2759, 0.1187], ["Mo", 0.2772, 0.9585, 0.0621], ["Te", 0.9449, 0.6113, 0.9945], ["Te", 0.9431, 0.608, 0.1297], ["Mo", 0.0953, 0.0938, 0.0614], ["Te", 0.7786, 0.7773, 0.0026], ["Te", 0.7763, 0.7778, 0.1212], ["Mo", 0.278, 0.4618, 0.062], ["Te", 0.9457, 0.111, 0.9934], ["Te", 0.9452, 0.1102, 0.129], ["Mo", 0.4605, 0.7778, 0.0614], ["Te", 0.111, 0.4443, 0.994], ["Te", 0.1099, 0.4425, 0.1296], ["Mo", 0.4611, 0.2777, 0.0617], ["Te", 0.1082, 0.9378, 0.9953], ["Te", 0.1109, 0.944, 0.1301], ["Mo", 0.5949, 0.5961, 0.0613], ["Te", 0.2789, 0.2798, 0.0044], ["Te", 0.2775, 0.2774, 0.1205], ["Mo", 0.7786, 0.9602, 0.0612], ["Te", 0.4439, 0.6115, 0.9935], ["Te", 0.445, 0.6123, 0.1295], ["Mo", 0.595, 0.095, 0.0601], ["Te", 0.277, 0.7768, 0.003], ["Te", 0.2783, 0.7767, 0.1213], ["Mo", 0.7771, 0.4599, 0.0613], ["Te", 0.4417, 0.1096, 0.9934], ["Te", 0.4453, 0.1098, 0.1288], ["Mo", 0.9585, 0.7755, 0.0632], ["Te", 0.6107, 0.4445, 0.9937], ["Te", 0.6115, 0.4459, 0.1288], ["Mo", 0.9598, 0.2769, 0.0614], ["Te", 0.6124, 0.9444, 0.9932], ["Te", 0.6121, 0.9457, 0.1286], ["Ga", 0.3239, 0.8532, 0.4748], ["O", 0.7233, 0.0067, 0.3268], ["O", 0.0652, 0.51, 0.7826], ["O", 0.569, 0.5194, 0.2759], ["O", 0.1729, 0.184, 0.312], ["Ga", 0.8313, 0.0084, 0.665], ["O", 0.5153, 0.6658, 0.4326], ["Ga", 0.9408, 0.3799, 0.5198], ["O", 0.1331, 0.6209, 0.8646], ["N", 0.5139, 0.6788, 0.5379], ["O", 0.8502, 0.1393, 0.6292], ["O", 0.0564, 0.508, 0.556], ["N", 0.9838, 0.7145, 0.5366], ["O", 0.9018, 0.4586, 0.3732], ["O", 0.0732, 0.7237, 0.2455], ["Ga", 0.9899, 0.45, 0.7161], ["O", 0.3365, 0.9876, 0.5046], ["Ga", 0.1097, 0.3244, 0.4624], ["Ga", 0.6302, 0.5875, 0.4396], ["O", 0.7752, 0.6141, 0.6652], ["O", 0.7438, 0.6977, 0.4827], ["O", 0.6498, 0.7447, 0.3371], ["Ga", 0.4503, 0.952, 0.642], ["O", 0.6377, 0.4298, 0.7247], ["O", 0.4663, 0.4146, 0.7954], ["O", 0.3486, 0.1232, 0.3197], ["Ga", 0.3682, 0.2566, 0.5992], ["Si", 0.9337, 0.3872, 0.3277], ["O", 0.2385, 0.4167, 0.7786], ["O", 0.7859, 0.0371, 0.7239], ["N", 0.232, 0.2671, 0.8403], ["Ga", 0.6361, 0.2368, 0.6318], ["O", 0.0159, 0.3278, 0.3453], ["O", 0.9075, 0.8893, 0.5255], ["O", 0.7587, 0.3898, 0.6491], ["Ga", 0.9484, 0.8831, 0.6976], ["O", 0.558, 0.6171, 0.6494], ["Ga", 0.5805, 0.1338, 0.7435], ["Ga", 0.5892, 0.8405, 0.3171], ["N", 0.3497, 0.7097, 0.7851], ["N", 0.0274, 0.8863, 0.6322], ["Ga", 0.1087, 0.8443, 0.3997], ["O", 0.6019, 0.3196, 0.3107], ["N", 0.5988, 0.1255, 0.2567], ["Ga", 0.0917, 0.0635, 0.6303], ["O", 0.2686, 0.174, 0.4381], ["O", 0.7418, 0.9595, 0.5318], ["O", 0.6807, 0.2007, 0.5732], ["O", 0.0963, 0.3421, 0.6122], ["Ga", 0.6552, 0.1133, 0.3227], ["Ga", 0.4199, 0.3531, 0.2924], ["N", 0.8894, 0.5196, 0.7234], ["O", 0.9592, 0.1455, 0.79], ["Ga", 0.5957, 0.5822, 0.3385], ["O", 0.485, 0.2379, 0.6341], ["Ga", 0.3603, 0.1239, 0.6785], ["O", 0.9263, 0.2309, 0.5422], ["Ga", 0.2298, 0.5555, 0.7599], ["Ga", 0.7433, 0.2647, 0.8315], ["O", 0.0665, 0.8508, 0.7245], ["O", 0.2789, 0.8462, 0.3061], ["O", 0.1923, 0.3287, 0.4051], ["N", 0.7724, 0.8285, 0.6794], ["N", 0.4211, 0.8596, 0.8738], ["O", 0.5778, 0.319, 0.5295], ["Si", 0.9734, 0.2152, 0.5958], ["N", 0.4203, 0.1544, 0.7411], ["Ga", 0.7628, 0.2671, 0.2388], ["O", 0.3921, 0.5363, 0.8502], ["Ga", 0.8007, 0.0414, 0.3877], ["Ga", 0.1857, 0.471, 0.5688], ["O", 0.162, 0.5406, 0.6991], ["O", 0.7242, 0.148, 0.8747], ["O", 0.0489, 0.7476, 0.3405], ["Ga", 0.2717, 0.7618, 0.8377], ["O", 0.2185, 0.8611, 0.8035], ["O", 0.9667, 0.2929, 0.7205], ["Si", 0.7583, 0.4837, 0.6898], ["Ga", 0.063, 0.8559, 0.7933], ["O", 0.9974, 0.0551, 0.684], ["Ga", 0.7, 0.7834, 0.5303], ["O", 0.3744, 0.7981, 0.6896], ["O", 0.6868, 0.9081, 0.4236], ["O", 0.9338, 0.7076, 0.8147], ["O", 0.0933, 0.9396, 0.4607], ["O", 0.8185, 0.9671, 0.8495], ["O", 0.2524, 0.1797, 0.6475], ["O", 0.1384, 0.9477, 0.281], ["O", 0.43, 0.4176, 0.5755], ["Si", 0.3449, 0.4096, 0.8184], ["N", 0.8727, 0.4467, 0.8398], ["Ga", 0.0864, 0.2339, 0.3521], ["Ga", 0.1063, 0.6815, 0.5567], ["Ga", 0.5193, 0.3192, 0.7666], ["Ga", 0.9185, 0.0473, 0.5217], ["Si", 0.2001, 0.1165, 0.8519], ["O", 0.869, 0.8933, 0.7669], ["Si", 0.9272, 0.9952, 0.8109], ["Ga", 0.1007, 0.2868, 0.8188], ["N", 0.6092, 0.1132, 0.4905], ["Ga", 0.4548, 0.3518, 0.5156], ["O", 0.7968, 0.2743, 0.3082], ["O", 0.7829, 0.4286, 0.2268], ["Ga", 0.5978, 0.3696, 0.3738], ["O", 0.9534, 0.7151, 0.422], ["Ga", 0.4604, 0.5752, 0.5964], ["N", 0.5293, 0.8444, 0.8618], ["Ga", 0.6834, 0.9893, 0.8626], ["Ga", 0.876, 0.613, 0.365], ["O", 0.603, 0.2471, 0.8001], ["O", 0.017, 0.1095, 0.5813], ["Ga", 0.9381, 0.5694, 0.2556], ["Ga", 0.4141, 0.5647, 0.4871], ["O", 0.7945, 0.3621, 0.4965], ["O", 0.8832, 0.2379, 0.2162], ["Si", 0.0354, 0.4876, 0.8414], ["O", 0.7768, 0.175, 0.4052], ["N", 0.4659, 0.4484, 0.4631], ["O", 0.5104, 0.8523, 0.2644], ["Si", 0.8684, 0.17, 0.749], ["O", 0.4646, 0.8388, 0.4642], ["Si", 0.6566, 0.25, 0.52], ["O", 0.7594, 0.1922, 0.7727], ["Si", 0.1981, 0.0647, 0.3191], ["Ga", 0.35, 0.3394, 0.4132], ["O", 0.4686, 0.805, 0.3698], ["Ga", 0.3475, 0.0268, 0.7903], ["Si", 0.4375, 0.8299, 0.7442], ["N", 0.5119, 0.9108, 0.5882], ["Ga", 0.2526, 0.6578, 0.6526], ["Si", 0.7081, 0.6914, 0.6455], ["O", 0.1594, 0.0933, 0.9087], ["O", 0.26, 0.8464, 0.412], ["Ga", 0.4764, 0.1692, 0.2753], ["O", 0.0367, 0.3619, 0.8558], ["Si", 0.5376, 0.8086, 0.422], ["N", 0.4511, 0.2833, 0.2384], ["Ga", 0.7053, 0.827, 0.7427], ["O", 0.9929, 0.3776, 0.4568], ["Ga", 0.2583, 0.0694, 0.4899], ["Ga", 0.4108, 0.7548, 0.5589], ["Ga", 0.8962, 0.5664, 0.786], ["N", 0.0681, 0.004, 0.8207], ["O", 0.3221, 0.1031, 0.8412], ["O", 0.6559, 0.2991, 0.4177], ["O", 0.5899, 0.1034, 0.6765], ["O", 0.1335, 0.9971, 0.371], ["N", 0.3114, 0.9697, 0.6527], ["Ga", 0.9309, 0.7693, 0.4825], ["Ga", 0.0875, 0.0704, 0.4256], ["O", 0.8257, 0.5797, 0.2985], ["O", 0.2623, 0.7329, 0.5247], ["N", 0.5204, 0.0587, 0.3663], ["Ga", 0.3792, 0.8996, 0.3601], ["O", 0.7557, 0.7324, 0.5894], ["Ga", 0.1476, 0.8471, 0.6578], ["Ga", 0.5996, 0.1199, 0.4246], ["N", 0.3195, 0.6057, 0.6026], ["O", 0.4619, 0.9667, 0.7667], ["Ga", 0.8339, 0.3414, 0.4261], ["O", 0.2363, 0.447, 0.5053], ["O", 0.572, 0.8464, 0.7383], ["O", 0.0371, 0.1479, 0.4758], ["N", 0.4502, 0.3995, 0.3578], ["O", 0.311, 0.1978, 0.5366], ["O", 0.1438, 0.7073, 0.6258], ["O", 0.9688, 0.0837, 0.3836], ["Ga", 0.6755, 0.4555, 0.2667], ["O", 0.6148, 0.6997, 0.7906], ["Ga", 0.6246, 0.0201, 0.5416], ["Si", 0.1366, 0.8138, 0.2917], ["O", 0.0017, 0.4795, 0.2833], ["N", 0.6993, 0.5516, 0.3841], ["Ga", 0.9355, 0.7998, 0.5781], ["Ga", 0.4807, 0.6969, 0.8272], ["H", 0.3978, 0.2624, 0.2082], ["H", 0.5671, 0.0423, 0.2388], ["H", 0.4198, 0.8096, 0.2678], ["H", 0.962, 0.2972, 0.2311], ["H", 0.849, 0.4804, 0.8693], ["H", 0.2017, 0.1706, 0.9272], ["H", 0.6341, 0.6349, 0.7991], ["H", 0.406, 0.8453, 0.9099]]}, "definitions": "The barrier for holes is the channel's valence edge less the insulator's, and that for electrons is the insulator's conduction edge less the channel's. By our own rule, the glass's valence edge passes over one filled level for every 20 anions, which in oxides usually puts it 0.2 to 0.7 eV under the highest, and with nitrogen can put it further. Its conduction edge passes over up to as many empty levels that are spread over fewer than ten atoms.", "run_times": ["r²SCAN and HSE06 on the channel in our DFT code, 2 runs (3 to 12 atoms): 17 to 235 s each on 16 vCPUs (AMD EPYC, Intel Xeon).", "melt, quench and vibrations of the glass with PET-MAD, 6 runs (125 atoms): 1,916 to 2,799 s each on 4 vCPUs (AMD EPYC).", "r²SCAN relaxation of the glass in our DFT code, 6 runs (125 atoms): 270 to 774 s each on 16 vCPUs (AMD EPYC, Intel Xeon).", "levels of the glass in our DFT code, once with HSE06 and twice with dielectric-dependent PBE0, 6 runs (125 atoms): 382 to 780 s each on 16 vCPUs (AMD EPYC).", "melt and quench of the film with PET-MAD, 16 runs (183 atoms): 1,636 to 3,829 s each on 4 vCPUs (AMD EPYC, Intel Xeon).", "relaxation of the sheet on the film with PET-MAD and D3, 16 runs (219 atoms): 461 to 968 s each on 4 vCPUs (AMD EPYC, Intel Xeon).", "r²SCAN+rVV10 relaxation of the stack in our DFT code, 16 runs (219 atoms): 124 to 299 s each on 16 vCPUs (AMD EPYC, Intel Xeon)."]}